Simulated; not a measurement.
{"formula": "CaThCl6", "space_group": "R-3", "property": "Bader charges", "method": {"name": "r²SCAN+rVV10, with Bader's analysis of the density", "program": "our DFT code", "known_error": "In our tests on over 100 crystals, our DFT code's and VASP's mean charges of an element differed by 0.01 e in the median, and by about 0.3 e at most, in perchlorates, where our DFT code's match a calculation with all the electrons."}, "notes": ["A Bader charge is not an oxidation state: in a salt it's usually smaller, and in an alloy it also counts how the atoms share the space.", "Our own script averages the atoms' charges, and gives any maximum of the density on a bond between two like atoms of a non-metal or metalloid to those atoms.", "The values leave out spin–orbit coupling.", "The remaining notes are on the crystal's structure and ground state.", "The gap of a halide in r²SCAN+rVV10 is typically 25 to 35% too narrow, by our tests.", "With spin–orbit coupling a gap in r²SCAN+rVV10 is usually too narrow, so it needn't be nearer the real one than the gap without."], "structure": {"cell": {"a": 6.576, "c": 18.757}, "sites": [["Ca", "3a", 0, 0, 0], ["Th", "3b", 0, 0, 0.5], ["Cl", "18f", 0.0038, 0.3284, 0.2496]], "relaxed_in": "r²SCAN+rVV10", "starting_structure": "a calculated one from the Alexandria database"}, "values": {"mean_charges_e": {"Ca": 1.62, "Th": 2.65, "Cl": -0.71}, "mean_basin_volumes_Å3": {"Ca": 13.2, "Th": 20.1, "Cl": 33.3}}, "ground_state": {"method": "r²SCAN+rVV10", "program": "our DFT code", "energy_above_hull_meV_per_atom": 54, "magnetic_order": "none"}, "run_times": {"this_property": ["Our DFT code, r²SCAN+rVV10 single point with Bader charges (8 atoms, 196 k-points): 14 s on 4 vCPUs (Intel Xeon)."]}}